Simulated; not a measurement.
{"formula": "C14H12O4", "space_group": "P-1", "property": "electric field gradients and quadrupole couplings", "method": {"name": "r²SCAN+rVV10", "program": "dft", "known_error": "In our tests on 74 crystals, 83 quadrupole couplings of various elements lay typically 10% from the measured ones, and within 25% four times in five, though small ones can be far off."}, "notes": ["The gradients are for atoms at rest. Vzz is the tensor's principal value of largest size. A coupling is the size of eQVzz/h, for the isotope's tabulated quadrupole moment Q (Stone, IAEA, INDC(NDS)-0833, 2021). A site's number counts its element's sites in the structure's order.", "Our tests had no ²H. Where water or a CH₃, NH₃ or NH₄ group turns, a measured coupling is an average, and can be far smaller.", "The remaining notes are on the crystal's structure and ground state.", "In a crystal of molecules, the gap in r²SCAN+rVV10 was typically 35 to 45% narrower than by G₀W₀ in our tests."], "caution": "Some of these results are doubtful; see the notes after them.", "values": {"sites": {"C1": {"Vzz_1e21_V_per_m2": 2.22, "asymmetry": 0.19}, "C2": {"Vzz_1e21_V_per_m2": 2.66, "asymmetry": 0.22}, "C3": {"Vzz_1e21_V_per_m2": -3.78, "asymmetry": 0.25}, "C4": {"Vzz_1e21_V_per_m2": 2.52, "asymmetry": 0.18}, "C5": {"Vzz_1e21_V_per_m2": -3.2, "asymmetry": 0.47}, "C6": {"Vzz_1e21_V_per_m2": 5.03, "asymmetry": 0.27}, "C7": {"Vzz_1e21_V_per_m2": 1.99, "asymmetry": 0.7}, "C8": {"Vzz_1e21_V_per_m2": 2.16, "asymmetry": 0.23}, "C9": {"Vzz_1e21_V_per_m2": 1.6, "asymmetry": 0.54}, "C10": {"Vzz_1e21_V_per_m2": 2.05, "asymmetry": 0.33}, "C11": {"Vzz_1e21_V_per_m2": 0.58, "asymmetry": 0.22}, "C12": {"Vzz_1e21_V_per_m2": 3.0, "asymmetry": 0.03}, "C13": {"Vzz_1e21_V_per_m2": 2.93, "asymmetry": 0.04}, "C14": {"Vzz_1e21_V_per_m2": -3.3, "asymmetry": 0.08}, "H1": {"Vzz_1e21_V_per_m2": 2.9, "asymmetry": 0.07, "isotope": "2H", "quadrupole_coupling_size_MHz": 0.201, "highest_NQR_line_MHz": 0.154}, "H2": {"Vzz_1e21_V_per_m2": 3.16, "asymmetry": 0.16, "isotope": "2H", "quadrupole_coupling_size_MHz": 0.218, "highest_NQR_line_MHz": 0.172}, "H3": {"Vzz_1e21_V_per_m2": 3.31, "asymmetry": 0.14, "isotope": "2H", "quadrupole_coupling_size_MHz": 0.228, "highest_NQR_line_MHz": 0.179}, "H4": {"Vzz_1e21_V_per_m2": 2.9, "asymmetry": 0.05, "isotope": "2H", "quadrupole_coupling_size_MHz": 0.201, "highest_NQR_line_MHz": 0.153}, "H5": {"Vzz_1e21_V_per_m2": 2.85, "asymmetry": 0.08, "isotope": "2H", "quadrupole_coupling_size_MHz": 0.197, "highest_NQR_line_MHz": 0.152}, "H6": {"Vzz_1e21_V_per_m2": 2.84, "asymmetry": 0.09, "isotope": "2H", "quadrupole_coupling_size_MHz": 0.196, "highest_NQR_line_MHz": 0.151}, "H7": {"Vzz_1e21_V_per_m2": 3.1, "asymmetry": 0.17, "isotope": "2H", "quadrupole_coupling_size_MHz": 0.215, "highest_NQR_line_MHz": 0.17}, "H8": {"Vzz_1e21_V_per_m2": 2.85, "asymmetry": 0.07, "isotope": "2H", "quadrupole_coupling_size_MHz": 0.197, "highest_NQR_line_MHz": 0.151}, "H9": {"Vzz_1e21_V_per_m2": 2.83, "asymmetry": 0.08, "isotope": "2H", "quadrupole_coupling_size_MHz": 0.196, "highest_NQR_line_MHz": 0.151}, "H10": {"Vzz_1e21_V_per_m2": 2.68, "asymmetry": 0.05, "isotope": "2H", "quadrupole_coupling_size_MHz": 0.185, "highest_NQR_line_MHz": 0.141}, "H11": {"Vzz_1e21_V_per_m2": 2.84, "asymmetry": 0.08, "isotope": "2H", "quadrupole_coupling_size_MHz": 0.196, "highest_NQR_line_MHz": 0.151}, "H12": {"Vzz_1e21_V_per_m2": 2.68, "asymmetry": 0.04, "isotope": "2H", "quadrupole_coupling_size_MHz": 0.185, "highest_NQR_line_MHz": 0.141}, "O1": {"Vzz_1e21_V_per_m2": 14.6, "asymmetry": 0.83, "Vzz_axis": "at 44° to the line to its nearest atom, an H", "isotope": "17O", "quadrupole_coupling_size_MHz": 9.06, "highest_NQR_line_MHz": 2.46}, "O2": {"Vzz_1e21_V_per_m2": -17.1, "asymmetry": 0.05, "Vzz_axis": "at 89° to its shortest bond (to C)", "isotope": "17O", "quadrupole_coupling_size_MHz": 10.6, "highest_NQR_line_MHz": 3.18}, "O3": {"Vzz_1e21_V_per_m2": 15.0, "asymmetry": 0.81, "Vzz_axis": "at 47° to the line to its nearest atom, an H", "isotope": "17O", "quadrupole_coupling_size_MHz": 9.3, "highest_NQR_line_MHz": 2.54}, "O4": {"Vzz_1e21_V_per_m2": 14.7, "asymmetry": 0.61, "Vzz_axis": "at 46° to the line to its nearest atom, an H", "isotope": "17O", "quadrupole_coupling_size_MHz": 9.09, "highest_NQR_line_MHz": 2.57}}}, "structure": {"cell": {"a": 5.654, "b": 9.14, "c": 10.836, "alpha": 97.67, "beta": 94.01, "gamma": 102.13}, "sites": [["C", "2i", 0.0344, 0.1486, 0.2817], ["C", "2i", 0.0684, 0.9625, 0.8188], ["C", "2i", 0.1023, 0.8218, 0.6198], ["C", "2i", 0.2222, 0.4782, 0.1384], ["C", "2i", 0.2802, 0.5702, 0.2525], ["C", "2i", 0.29, 0.2817, 0.9754], ["C", "2i", 0.3074, 0.0458, 0.8234], ["C", "2i", 0.3379, 0.9056, 0.6204], ["C", "2i", 0.3658, 0.3767, 0.0976], ["C", "2i", 0.3732, 0.5402, 0.7086], ["C", "2i", 0.424, 0.1584, 0.9363], ["C", "2i", 0.4381, 0.0164, 0.7221], ["C", "2i", 0.431, 0.6315, 0.8243], ["C", "2i", 0.485, 0.5617, 0.3309], ["H", "2i", 0.0406, 0.0149, 0.1052], ["H", "2i", 0.0305, 0.6831, 0.2285], ["H", "2i", 0.0936, 0.7038, 0.4537], ["H", "2i", 0.0624, 0.4838, 0.0801], ["H", "2i", 0.2193, 0.2132, 0.2842], ["H", "2i", 0.2188, 0.5481, 0.6468], ["H", "2i", 0.3051, 0.34, 0.5208], ["H", "2i", 0.3172, 0.7097, 0.8516], ["H", "2i", 0.4435, 0.8814, 0.5435], ["H", "2i", 0.3897, 0.7871, 0.0777], ["H", "2i", 0.3772, 0.9197, 0.2777], ["H", "2i", 0.444, 0.1016, 0.0182], ["O", "2i", 0.0017, 0.2945, 0.4739], ["O", "2i", 0.1167, 0.2994, 0.908], ["O", "2i", 0.1497, 0.6722, 0.2956], ["O", "2i", 0.4717, 0.3471, 0.5588]], "relaxed_in": "r²SCAN+rVV10", "starting_structure": "a measured one from the Crystallography Open Database"}, "ground_state": {"method": "r²SCAN+rVV10", "program": "dft", "energy_above_hull_meV_per_atom": 194, "magnetic_order": "none"}, "notes_on_the_results": {"notes": ["By Löwdin's projections, O2's p orbital along the axis of Vzz holds 1.86 electrons, and the two across it 1.46 each on average; O3's p orbital along the axis of Vzz holds 1.34 electrons, and the two across it 1.76 each on average; O4's p orbital along the axis of Vzz holds 1.34 electrons, and the two across it 1.76 each on average. These counts move charge from anions to cations, so they compare only between sites with like neighbours, and to about 0.03 electron. In our tests such counts followed large changes of a gradient, but not always those of about 10%.", "Where the asymmetry is near 1, Vzz's sign and axis say little.", "The remaining notes are on the crystal's structure and ground state.", "Its volume ends 6% smaller than in the measured structure from which it began. The calculation leaves out thermal and zero-point expansion."]}, "run_times": {"this_property": ["r²SCAN+rVV10 single point with electric field gradients (60 atoms, 84 k-points): 24 s on 16 vCPUs (AMD EPYC).", "r²SCAN+rVV10 single point (60 atoms, 84 k-points): 40 s on 16 vCPUs (AMD EPYC).", "Together these used 17 vCPU-minutes."]}}